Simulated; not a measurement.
{"formula": "CsYP2S7", "space_group": "P2_1/c", "property": "electric field gradients and quadrupole couplings", "method": {"name": "r²SCAN+rVV10", "program": "dft", "known_error": "In our tests on 74 crystals, 83 quadrupole couplings of various elements lay typically 10% from the measured ones, and within 25% four times in five, though small ones can be far off."}, "notes": ["The gradients are for atoms at rest. Vzz is the tensor's principal value of largest size. A coupling is the size of eQVzz/h, for the isotope's tabulated quadrupole moment Q (Stone, IAEA, INDC(NDS)-0833, 2021). A site's number counts its element's sites in the structure's order.", "The remaining notes are on the crystal's structure and ground state.", "The gap in r²SCAN+rVV10 is typically 20 to 30% too narrow, by our tests."], "structure": {"cell": {"a": 10, "b": 12.491, "c": 8.976, "beta": 91}, "sites": [["Cs", "4e", 0.1045, 0.1972, 0.1317], ["Y", "4e", 0.3643, 0.6424, 0.6031], ["P", "4e", 0.239, 0.6072, 0.9731], ["P", "4e", 0.3297, 0.0324, 0.7984], ["S", "4e", 0.1424, 0.5628, 0.7852], ["S", "4e", 0.1524, 0.7094, 0.1146], ["S", "4e", 0.1844, 0.5326, 0.422], ["S", "4e", 0.2673, 0.0472, 0.571], ["S", "4e", 0.3615, 0.1879, 0.8538], ["S", "4e", 0.4149, 0.6766, 0.9176], ["S", "4e", 0.4982, 0.5567, 0.3207]], "relaxed_in": "r²SCAN+rVV10", "starting_structure": "a guess, made by putting other elements into another crystal's structure, and relaxing or resizing it with learned potentials"}, "values": {"sites": {"Cs": {"Vzz_1e21_V_per_m2": 3.59, "asymmetry": 0.79, "isotope": "133Cs", "quadrupole_coupling_size_MHz": 0.298, "highest_NQR_line_MHz": 0.06}, "Y": {"Vzz_1e21_V_per_m2": -4.47, "asymmetry": 0.33}, "P1": {"Vzz_1e21_V_per_m2": 3.51, "asymmetry": 0.48}, "P2": {"Vzz_1e21_V_per_m2": 2.68, "asymmetry": 0.11}, "S1": {"Vzz_1e21_V_per_m2": 17.7, "asymmetry": 0.1, "Vzz_axis": "towards a neighbouring P", "isotope": "33S", "quadrupole_coupling_size_MHz": 29.6, "highest_NQR_line_MHz": 14.9}, "S2": {"Vzz_1e21_V_per_m2": 18.0, "asymmetry": 0.11, "Vzz_axis": "towards a neighbouring P", "isotope": "33S", "quadrupole_coupling_size_MHz": 30.2, "highest_NQR_line_MHz": 15.1}, "S3": {"Vzz_1e21_V_per_m2": 18.0, "asymmetry": 0.25, "Vzz_axis": "towards a neighbouring P", "isotope": "33S", "quadrupole_coupling_size_MHz": 30.2, "highest_NQR_line_MHz": 15.2}, "S4": {"Vzz_1e21_V_per_m2": -20.2, "asymmetry": 0.66, "Vzz_axis": "at 89° to its shortest bond (to P)", "isotope": "33S", "quadrupole_coupling_size_MHz": 33.9, "highest_NQR_line_MHz": 18.1}, "S5": {"Vzz_1e21_V_per_m2": 18.5, "asymmetry": 0.26, "Vzz_axis": "towards a neighbouring P", "isotope": "33S", "quadrupole_coupling_size_MHz": 31.0, "highest_NQR_line_MHz": 15.7}, "S6": {"Vzz_1e21_V_per_m2": 17.0, "asymmetry": 0.23, "Vzz_axis": "towards a neighbouring P", "isotope": "33S", "quadrupole_coupling_size_MHz": 28.5, "highest_NQR_line_MHz": 14.4}, "S7": {"Vzz_1e21_V_per_m2": 17.5, "asymmetry": 0.14, "Vzz_axis": "towards a neighbouring P", "isotope": "33S", "quadrupole_coupling_size_MHz": 29.4, "highest_NQR_line_MHz": 14.8}}}, "ground_state": {"method": "r²SCAN+rVV10", "program": "dft", "energy_above_hull_meV_per_atom": 0, "magnetic_order": "none"}, "notes_on_the_results": {"notes": ["By Löwdin's projections, S2's p orbital along the axis of Vzz holds 1.17 electrons, and the two across it 1.70 each on average; S4's p orbital along the axis of Vzz holds 1.82 electrons, and the two across it 1.28 each on average; S5's p orbital along the axis of Vzz holds 1.18 electrons, and the two across it 1.70 each on average. These counts move charge from anions to cations, so they compare only between sites with like neighbours, and to about 0.03 electron. In our tests such counts followed large changes of a gradient, but not always those of about 10%."]}, "run_times": {"this_property": ["r²SCAN+rVV10 single point with electric field gradients (44 atoms, 36 k-points): 33 s on 16 vCPUs (Intel Xeon).", "r²SCAN+rVV10 single point (44 atoms, 36 k-points): 46 s on 16 vCPUs (Intel Xeon).", "Together these used 21 vCPU-minutes."]}}